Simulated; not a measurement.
{"formula": "Mg30NiMnO32", "space_group": "P4/mmm", "property": "relaxed structure and formation energy", "method": {"name": "r²SCAN+U (U = 2.4 eV on Ni and 1.7 eV on Mn)", "program": "dft", "known_error": "On oxides and halides with a U in our tests, it missed measured formation enthalpies by 0.03 eV per atom and volumes by 1% on average. Its competing phases and elements may have used any of our builds. Put on one zero, their energies agreed within 0.13 meV per atom in nine of ten, but about one magnetic run in fifty ended in another state."}, "notes": ["A learned potential took the relaxation's first steps, and DFT finished it. No distortion of lower symmetry was looked for, except any that an order of spins or orbitals brings, so the crystal may be unstable against one.", "The hull is built from a list of measured and predicted phases of these elements, in the same method. Most of those were relaxed by a learned potential and then loosely by DFT, which in a few left the potential's cell as it was.", "The energies of the metals with a U, and of O₂, F₂ and Cl₂, each have a shift that is fitted to measured formation enthalpies.", "A label such as Mg1 counts that element's sites, in the structure's order.", "The formation energy is relative to hcp Mg, Ni's fitted energy, Mn's fitted energy and O₂'s fitted energy.", "Our list of phases has no other structure of this formula, so none was compared.", "The relaxed crystal is itself among the listed phases, one from the Materials Project.", "In our tests on oxides, the gap in r²SCAN with a U missed measured ones by 0.5 eV on average, and was about as often too wide as too narrow.", "r²SCAN+U can choose the wrong magnetic order, or give one to a crystal that really has none."], "caution": "Some of these results are doubtful; see the notes after them.", "values": {"formation_energy_eV_per_atom": -2.955, "energy_above_hull_meV_per_atom": 4, "band_gap_eV": 3.03, "density_g_per_cm3": 3.76, "volume_Å3_per_atom": 9.34, "magnetic_order": "ferrimagnetic", "kind_of_order_is_decided_in_this_method": false, "net_moment_μB_per_formula_unit": 3.0, "dimensions_of_bonding": 3, "is_polar": false, "nearest_neighbours_Å": {"Mg–O": 2.05, "Ni–O": 2.07, "Mn–O": 2.15}, "neighbours": {"Mg1, Mg2, Mg3, Mg4, Mg5, Mg6, Mg7 and Mg8": "6 O at 2.05 to 2.12 Å [MgO₆ octahedron]", "Ni": "6 O (2 at 2.07 and 4 at 2.12 Å) [NiO₆ octahedron]", "Mn": "6 O (2 at 2.15 and 4 at 2.16 Å) [MnO₆ octahedron]", "O1, O3, O4, O5 and O8": "6 Mg at 2.10 to 2.11 Å", "O2": "1 Ni at 2.07 Å, 4 Mg at 2.11 Å and 1 Mn at 2.15 Å", "O6": "5 Mg (3 at 2.09 and 2 at 2.10 Å) and 1 Ni at 2.12 Å", "O7": "5 Mg (1 at 2.05, 2 at 2.11 and 2 at 2.12 Å) and 1 Mn at 2.16 Å"}, "shortest_distances_of_other_pairs_Å": {"Mg–Mg": 2.97, "Mg–Ni": 2.97, "Mg–Mn": 2.99}, "lowest_mixture_of_other_formulas": [{"formula": "MgO", "space_group": "Fm-3m", "share_of_atoms": 0.875, "formation_energy_eV_per_atom": -3.047, "structure_is_from": "the Materials Project"}, {"formula": "Mg3NiO4", "space_group": "Pm-3m", "share_of_atoms": 0.083, "formation_energy_eV_per_atom": -2.607, "structure_is_from": "the Materials Project"}, {"formula": "Mn3O4", "space_group": "I4_1/amd", "share_of_atoms": 0.036, "formation_energy_eV_per_atom": -2.061}, {"formula": "Ni", "share_of_atoms": 0.005}], "energy_above_that_mixture_meV_per_atom": 4}, "structure": {"cell": {"a": 8.424, "c": 8.425}, "sites": [["Mg", "1a", 0, 0, 0], ["Mg", "1b", 0, 0, 0.5], ["Mg", "2e", 0, 0.5, 0.5], ["Mg", "2f", 0, 0.5, 0], ["Mg", "4j", 0.2506, 0.2506, 0], ["Mg", "4k", 0.2491, 0.2491, 0.5], ["Mg", "8s", 0.25, 0, 0.2498], ["Mg", "8t", 0.2496, 0.5, 0.2485], ["Ni", "1c", 0.5, 0.5, 0], ["Mn", "1d", 0.5, 0.5, 0.5], ["O", "2g", 0, 0, 0.2498], ["O", "2h", 0.5, 0.5, 0.2454], ["O", "4i", 0, 0.5, 0.2491], ["O", "4l", 0.2499, 0, 0], ["O", "4m", 0.2492, 0, 0.5], ["O", "4n", 0.2479, 0.5, 0], ["O", "4o", 0.2438, 0.5, 0.5], ["O", "8r", 0.2504, 0.2504, 0.25]], "relaxed_in": "r²SCAN+U (U = 2.4 eV on Ni and 1.7 eV on Mn)", "before_relaxation": {"source": "a calculated one from the Materials Project", "space_group": "P4/mmm", "cell": {"a": 8.533, "c": 8.532}, "sites": [["Mg", "1a", 0, 0, 0], ["Mg", "1b", 0, 0, 0.5], ["Mg", "2e", 0, 0.5, 0.5], ["Mg", "2f", 0, 0.5, 0], ["Mg", "4j", 0.2506, 0.2506, 0], ["Mg", "4k", 0.2492, 0.2492, 0.5], ["Mg", "8s", 0.2501, 0, 0.2498], ["Mg", "8t", 0.2496, 0.5, 0.2486], ["Ni", "1c", 0.5, 0.5, 0], ["Mn", "1d", 0.5, 0.5, 0.5], ["O", "2g", 0, 0, 0.2497], ["O", "2h", 0.5, 0.5, 0.2446], ["O", "4i", 0, 0.5, 0.249], ["O", "4l", 0.25, 0, 0], ["O", "4m", 0.2492, 0, 0.5], ["O", "4n", 0.2482, 0.5, 0], ["O", "4o", 0.2437, 0.5, 0.5], ["O", "8r", 0.2505, 0.2505, 0.25]]}}, "notes_on_the_results": {"notes": ["Through its 6 O, each Mg shares edges with 10 to 12 Mg, 0 to 1 Ni and 0 to 1 Mn, and corners with 4 to 6 Mg (Mg–O–Mg 177 to 180°), 0 to 2 Ni and 0 to 2 Mn. Through its 6 O, Ni shares edges with 12 Mg, and corners with 4 Mg and 2 Mn. Through its 6 O, Mn shares edges with 12 Mg, and corners with 4 Mg and 2 Ni.", "The lowest calculated mixture of competing phases rests on the fitted energy of Ni, with which that metal's compounds are usually off by 0.1 eV for each of its atoms, and seldom by over 0.3. Alloys and other metal-rich compounds of Ni are left out in r²SCAN+U, and one of them might lower the mixture.", "The magnetic order is undecided, since the lowest states are too close to rank with confidence.", "Occupations of the d shells' natural orbitals, out of 1 for each spin, with U = 1.7 eV on Mn and 2.4 eV on Ni: Ni, majority 1.00 × 5 and minority 1.00 × 3, 0.19, 0.14; Mn, majority 1.00 × 4, 0.98 and minority 0.11 × 2, 0.04 × 3.", "Whether the band gap is direct is left open, since the calculated cell is nearly 32 copies of a smaller one, whose bands it folds together."]}, "run_times": {"relaxation_and_ground_state": ["The learned potential PET-OMat, first guess at the structure, which DFT may not use (64 atoms): 9 s on 4 vCPUs (AMD EPYC).", "r²SCAN+U single point, 14 runs (spin-polarised): from 11 s (64 atoms, 3×3×3 k-mesh, light settings) to 1.7 min (128 atoms, 48 k-points) on 16 vCPUs (AMD EPYC), summing to 7.0 min.", "r²SCAN+U relaxation, 3 runs (spin-polarised, 4 steps): from 24 s (64 atoms, 3×3×3 k-mesh) to 56 s (128 atoms, 8 k-points) on 16 vCPUs (AMD EPYC), summing to 1.8 min.", "r²SCAN+U single point with band energies, 2 runs (64 atoms, 96 k-points, spin-polarised): 71 s (bands at 36 k-points) and 91 s (bands at 53 k-points) on 16 vCPUs (AMD EPYC).", "Together these used 3.1 vCPU-hours."]}}